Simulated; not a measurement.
{"formula": "KAsIF3", "space_group": "P-1", "property": "relaxed structure and formation energy", "method": {"name": "r²SCAN", "program": "dft", "known_error": "On oxides and halides in our tests, it missed measured formation enthalpies by 0.07 eV per atom and volumes by 1% on average. Its competing phases and elements may have used any of our builds. Put on one zero, their energies agreed within 0.13 meV per atom in nine of ten, but about one magnetic run in fifty ended in another state."}, "notes": ["The values with spin–orbit coupling rest on a further run, with no atom moved. All the others leave it out.", "The hull is built from a list of measured and predicted phases of these elements, in the same method. Most of those were relaxed by a learned potential and then loosely by DFT, which in a few left the potential's cell as it was.", "A label such as F1 counts that element's sites, in the structure's order.", "Our list of phases has no other structure of this formula, so none was compared.", "The gap of a halide in r²SCAN is typically 25 to 35% too narrow, by our tests.", "With spin–orbit coupling a gap in r²SCAN is usually too narrow, so it needn't be nearer the real one than the gap without."], "caution": "Some of these results are doubtful; see the notes after them.", "values": {"formation_energy_eV_per_atom": -2.118, "energy_above_hull_meV_per_atom": 0, "cohesive_energy_eV_per_atom": 3.39, "band_gap_eV": 3.89, "gap_is_direct": false, "least_direct_gap_eV": 3.99, "density_g_per_cm3": 3.55, "volume_Å3_per_atom": 23.2, "magnetic_order": "none", "formation_energy_with_spin_orbit_eV_per_atom": -2.113, "band_gap_with_spin_orbit_eV": 3.68, "least_direct_gap_with_spin_orbit_eV": 3.78, "dimensions_of_bonding": 3, "is_polar": false, "nearest_neighbours_Å": {"As–F": 1.77, "K–F": 2.73, "As–I": 3.23}, "neighbours": {"K": "6 F at 2.73 to 3.19 Å and 3 I (1 at 3.57, 1 at 3.58 and 1 at 3.72 Å)", "As": "3 F (1 at 1.77, 1 at 1.78 and 1 at 1.79 Å) and 2 I at 3.23 and 3.31 Å [AsF₃ trigonal pyramid]", "I": "2 As at 3.23 and 3.31 Å and 3 K (1 at 3.57, 1 at 3.58 and 1 at 3.72 Å)", "F1": "1 As at 1.78 Å and 2 K at 2.75 and 3.19 Å", "F2": "1 As at 1.77 Å and 2 K at 2.76 and 2.85 Å", "F3": "1 As at 1.79 Å and 2 K at 2.73 and 2.94 Å"}, "shortest_distances_of_other_pairs_Å": {"K–As": 3.8}, "lowest_mixture_of_other_formulas": [{"formula": "KAs2F7", "space_group": "P2_1/c", "share_of_atoms": 0.714, "formation_energy_eV_per_atom": -2.466, "structure_is_from": "the Materials Project"}, {"formula": "KI", "space_group": "Fm-3m", "share_of_atoms": 0.191, "formation_energy_eV_per_atom": -1.71, "structure_is_from": "the Materials Project"}, {"formula": "AsI3", "space_group": "R-3", "share_of_atoms": 0.095, "formation_energy_eV_per_atom": -0.209, "structure_is_from": "the Materials Project"}], "energy_above_that_mixture_meV_per_atom": -10}, "structure": {"cell": {"a": 4.628, "b": 8.314, "c": 8.706, "alpha": 114.08, "beta": 101.03, "gamma": 104.88}, "sites": [["K", "2i", 0.0247, 0.3633, 0.172], ["As", "2i", 0.3263, 0.1835, 0.7266], ["I", "2i", 0.4699, 0.7977, 0.6114], ["F", "2i", 0.2981, 0.1915, 0.9301], ["F", "2i", 0.2551, 0.7166, 0.1744], ["F", "2i", 0.3377, 0.4204, 0.7995]], "relaxed_in": "r²SCAN", "before_relaxation": {"source": "a calculated one from the Alexandria database", "space_group": "P-1", "cell": {"a": 4.833, "b": 7.76, "c": 8.854, "alpha": 111.29, "beta": 97.5, "gamma": 107.39}, "sites": [["K", "2i", 0.0147, 0.3369, 0.153], ["As", "2i", 0.3255, 0.1611, 0.7262], ["I", "2i", 0.4701, 0.7751, 0.5878], ["F", "2i", 0.2509, 0.1231, 0.9133], ["F", "2i", 0.2757, 0.7262, 0.169], ["F", "2i", 0.3233, 0.4155, 0.8123]]}}, "notes_on_the_results": {"notes": ["DFT reaches this structure both by itself and after a learned potential has taken the relaxation's first steps. No distortion of lower symmetry was looked for, except any that an order of spins or orbitals brings, so the crystal may be unstable against one.", "The crystal's relaxation moved far from the starting structure.", "Through its 2 I and 3 F, As shares an edge with 1 As. That count leaves out K.", "The formation energy is relative to bcc K, black As (not its usual form), solid I₂ and F₂ molecules.", "No moments survive from a start with parallel spins.", "The band gap is indirect, from Γ to a point near k = (−0.34, 0.39, 0.45). The least direct gap lies at a point near k = (−0.19, 0.2, 0.45). Here k is in the reciprocal axes of the conventional cell."]}, "run_times": {"relaxation_and_ground_state": ["The learned potential PET-MAD, first guess at the structure, which DFT may not use (12 atoms): 17 s on 4 vCPUs (AMD EPYC).", "r²SCAN single point, 2 runs (12 atoms): 14 s (36 k-points) and 29 s (45 k-points, spin-polarised) on 4 vCPUs (Intel Xeon).", "r²SCAN single point (12 atoms, 45 k-points, spin-polarised): 10 s on 16 vCPUs (Intel Xeon).", "r²SCAN relaxation, 4 runs (12 atoms): from 9 s (24 k-points, 8 steps) to 21 s (45 k-points, 11 steps) on 16 vCPUs (Intel Xeon), summing to 61 s.", "r²SCAN single point with band energies, 2 runs (12 atoms, 45 k-points): 10 s (bands at 67 k-points) and 13 s (bands at 170 k-points) on 16 vCPUs (Intel Xeon).", "r²SCAN single point with band energies (12 atoms, 45 k-points, bands at 15 k-points): 19 s on 4 vCPUs (Intel Xeon).", "r²SCAN+SOC single point with band energies, 2 runs (12 atoms, 36 k-points): 13 s (bands at 15 k-points) and 13 s (with a search for the band edges over many further k-points) on 16 vCPUs (Intel Xeon).", "Together these used 37 vCPU-minutes."]}}